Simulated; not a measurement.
{"formula": "AgGaSiSe4", "space_group": "I-4", "property": "piezoelectric response", "method": {"name": "r²SCAN+rVV10, from the Berry phases and stresses of strained cells, the Born charges and the vibrations at Γ, at 0 K, with the response to a field in r²SCAN", "program": "dft", "known_error": "In our tests of r²SCAN on three crystals like wurtzite, d₃₃ was 2 to 20% from the measured one, and a soft crystal's coefficients, or those whose electrons' and atoms' parts largely cancel, can be much further off."}, "notes": ["The coefficients are the independent ones of one domain, in Voigt's notation, with x along a and y in the plane of a and b. e is for a held strain, and d for a free crystal. Both change sign in the inverted crystal.", "The remaining notes are on the crystal's structure and ground state.", "r²SCAN+rVV10 puts Cu's and Ag's filled d levels too high, so such a compound's gap is typically 0.6 to 1.1 eV too narrow, and can close."], "caution": "Some of these results are doubtful; see the notes after them.", "values": {"largest_longitudinal_e_C_per_m2": 0.16, "largest_longitudinal_d_pC_per_N": 2.8, "largest_shear_d_pC_per_N": 6.0, "size_of_hydrostatic_d_pC_per_N": 0.0, "largest_longitudinal_g_mV_m_per_N": 33.2, "largest_thickness_coupling_k2_percent": 0.4, "largest_shear_thickness_coupling_k2_percent": 1.3, "largest_clamped_film_e31f_C_per_m2": 0.18, "largest_harvesting_figure_GPa": 0.4, "e_C_per_m2": {"e14": 0.17, "e15": -0.05, "e31": -0.01, "e36": 0.07}, "d_pC_per_N": {"d14": 5.8, "d15": -1.6, "d31": -0.4, "d36": 2.5}, "elastic_constants_GPa": {"C11": 59.5, "C12": 24.5, "C13": 36.9, "C33": 58.8, "C44": 29.9, "C66": 26.7, "C16": 0.9}}, "structure": {"cell": {"a": 5.749, "c": 10.253}, "sites": [["Ag", "2a", 0, 0, 0], ["Ga", "2c", 0, 0.5, 0.25], ["Si", "2b", 0, 0, 0.5], ["Se", "8g", 0.2146, 0.2336, 0.6346]], "relaxed_in": "r²SCAN+rVV10", "starting_structure": "a guess, made by putting other elements into a structure that a learned potential had relaxed, and scaling its cell"}, "ground_state": {"method": "r²SCAN+rVV10", "program": "dft", "energy_above_hull_meV_per_atom": 0, "magnetic_order": "none"}, "notes_on_the_results": {"notes": ["The longitudinal e is largest in size along (x, y, z) = (0.50, 0.64, 0.58), at +0.16 C/m². Of that, −0.56 comes from the electrons with the atoms held, and +0.72 from the atoms' shifts.", "A plate's most nearly longitudinal thickness vibration has a coupling k² of up to 0.4%, with the plate's normal along (x, y, z) = (0.51, 0.69, 0.52). Along it, the static permittivity with the cell held is 9.5, and the stiffness against stretching is 78 GPa. A shear thickness vibration's k² is up to 1.3%, with the normal along (x, y, z) = (0.61, 0.79, 0.00). Its motion is along (x, y, z) = (0.00, 0.00, 1.00), with an e of 0.18 C/m² in size and a stiffness at zero field of 29.9 GPa. The static permittivity along that normal is 9.3.", "In a film that its substrate holds in the plane, the transverse coefficient e₃₁,f, which is the charge on its faces for a stretch in the plane, is up to 0.18 C/m² in size, with the film's normal along (x, y, z) = (−0.11, 0.99, 0.05). With that normal, e₃₁,f is −0.18 C/m² for a stretch along (x, y, z) = (−0.70, −0.11, 0.71), against +0.18 for one across that. Of the −0.18, +0.44 comes from the electrons with the atoms held, and −0.62 from the atoms' shifts. The harvesting figure e₃₁,f²/ε is up to 0.40 GPa, with the normal along (x, y, z) = (−0.11, 0.99, 0.05), where the film's relative permittivity is 9.3.", "In size, the largest longitudinal d is 2.8 pC/N, along (x, y, z) = (0.50, 0.65, 0.58). The largest voltage coefficient g of a plate with electrodes on its faces, which is d over the free crystal's permittivity, both along its normal, is 33.2 mV m/N, along (x, y, z) = (0.50, 0.65, 0.57). The largest shear coefficient of any cut is 6.0 pC/N in size, with the field along (x, y, z) = (0.61, 0.79, 0.00), and the shear in a plane that contains the field. The crystal isn't polar, so an equal pressure on all sides gives no polarisation.", "The electrons' and the atoms' parts largely cancel, so e and the figures that follow from it are rough."]}, "run_times": {"this_property": ["r²SCAN+rVV10 finite-difference Γ-point phonons with their ground state (7 atoms, 5×5×5 k-mesh): 44 s on 16 vCPUs (AMD EPYC).", "r²SCAN DFPT permittivity and Born charges with their ground state (7 atoms, 5×5×5 k-mesh, further k-points of its own for the field's response): 17 s on 16 vCPUs (AMD EPYC).", "r²SCAN+rVV10 single point with Berry-phase polarisation, 5 runs (7 atoms, 5×5×5 k-mesh): 11 to 23 s each on 4 vCPUs (AMD EPYC), summing to 84 s.", "Together these used 22 vCPU-minutes."]}}